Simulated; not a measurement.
{"formula": "Sr2PtSn2", "space_group": "C2/m", "property": "surface energy and work function", "of": {"face": "(2 0 -1)", "termination": "Sr, with Sr at 0.41 Å and Sn at 0.66 Å beneath it as cut"}, "method": {"name": "r²SCAN on a slab", "program": "dft", "known_error": "In our r²SCAN tests, work functions were 0.2 eV too low on average and up to 0.7 (37 faces of 16 crystals), and five elements' mean surface energies within 21% of measurement; compounds' are untested."}, "notes": ["The surface stress is rough: in our test on one face of a metal, it went from 0.8 to 1.9 N/m with the mesh and the thickness.", "The cut breaks 14.3 Sr–Sr (3.90 to 4.28 Å), 12.3 Sr–Sn (3.46 to 3.68 Å) and 4.1 Sr–Pt (3.34 Å) bonds per nm², for the two new faces together.", "The slab is bare and stoichiometric. A learned potential (PET-OMat) chose its cut and starting positions, from which r²SCAN relaxed it. A reconstruction may have been missed, and no other thickness was tried.", "The values leave out spin–orbit coupling."], "structure": {"cell": {"a": 11.743, "b": 4.741, "c": 11.616, "beta": 117.38}, "sites": [["Sr", "4i", 0.0008, 0, 0.1684], ["Sr", "4i", 0.1886, 0, 0.6146], ["Pt", "4i", 0.2804, 0, 0.1581], ["Sn", "4i", 0.3325, 0, 0.9442], ["Sn", "4i", 0.4857, 0, 0.6205]], "relaxed_in": "r²SCAN", "starting_structure": "a calculated one from the Alexandria database", "slab": {"atoms": 30, "thickness_A": 17.6, "surface_cell": {"a": 4.74, "b": 10.6, "gamma": 77.1}}}, "values": {"surface_energy_J_per_m2": 0.48, "work_function_eV": 2.42, "tensile_surface_stress_averaged_over_directions_N_per_m": 0.6, "outer_atoms_move_out_from_slab_middle_A": {"Sr": -0.15}}, "ground_state": {"method": "r²SCAN", "program": "dft", "energy_above_hull_meV_per_atom": 20, "magnetic_order": "none"}, "run_times": {"this_property": ["The learned potential PET-OMat, first guess at the structure, which DFT may not use (10 atoms): 9 s on 4 vCPUs (Intel Xeon).", "The learned potential PET-OMat, screening and relaxations of candidate slabs, 3 runs (at most 112 atoms): from 32 s (1 face) to 3.1 min (14 faces) on 16 vCPUs (Intel Xeon), summing to 4.2 min.", "r²SCAN relaxation in a fixed cell, 3 runs (cell with vacuum): from 56 s (20 atoms, 64 k-points, 5 steps) to 1.7 min (50 atoms, 16 k-points, 10 steps) on 16 vCPUs, summing to 3.8 min.", "r²SCAN single point, 6 runs: from 27 s (20 atoms, 144 k-points, cell with vacuum) to 61 s (30 atoms, 72 k-points, cell with vacuum) on 16 vCPUs (AMD EPYC), summing to 4.5 min.", "Together these used 3.3 vCPU-hours.", "These runs were for 3 cuts of its faces together."]}}